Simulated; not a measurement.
{"formula": "VNi2Pt", "space_group": "I-4m2", "property": "magnetocrystalline anisotropy and orbital moments", "method": {"name": "r²SCAN with spin–orbit coupling, in the projected form, by second variation, summed by tetrahedra", "program": "dft", "known_error": "On 20 ferromagnetic metals in our tests, given their measured structures and orders, it had the measured easy direction for 16 and the anisotropy constant within a factor of two for 10, but another order can reverse its sign. r²SCAN has no unique form for spins that can tilt. On 60 random magnets with small cells, in the DFT code but with smearing, older PAW data and coarser k-meshes, the spin–orbit part in its multicollinear form, which we trust less, differed from the projected form's by a median of 21%, and had the other sign for 6. In the projected form, second variation came within 10% of self-consistent runs for 56 of the 58 of those that had both."}, "notes": ["With so heavy an element, second variation can be a third off a self-consistent result.", "The anisotropy is for 0 K, and includes the dipolar energy. We haven't tested the orbital moments against measurements.", "An element's sites are numbered as they come in the structure."], "caution": "The crystal's structure or ground state is in some doubt; see the notes after the results.", "structure": {"cell": {"a": 3.623, "c": 7.438}, "sites": [["V", "2a", 0, 0, 0], ["Ni", "2b", 0, 0, 0.5], ["Ni", "2c", 0, 0.5, 0.25], ["Pt", "2d", 0, 0.5, 0.75]], "relaxed_in": "r²SCAN", "starting_structure": "a calculated one from the Alexandria database"}, "values": {"anisotropy_constant_MJ_per_m3": 0.15, "anisotropy_energy_meV_per_magnetic_atom": 0.046, "easy_axis": "[110]", "hard_axis": "[1 −1 0]", "direction_is_clear_of_the_k_point_error": false, "orbital_moments_μB": {"spins along [110]": {"V": -0.002, "Ni1": 0.011}, "spins along c": {"V": 0.009, "Ni1": 0.007}}}, "ground_state": {"method": "r²SCAN", "program": "dft", "energy_above_hull_meV_per_atom": 0, "magnetic_order": "antiferromagnetic"}, "notes_on_the_results": {"notes": ["In the calculated order, spins are opposed in all of the V–V pairs at 3.62 Å and in half at 4.52 Å. The real crystal's pattern can be another.", "Spin–orbit coupling is added to the collinear state by second variation. In r²SCAN the spin moments within atomic spheres are V ±0.66, Ni1 ±0.14 μB.", "The easiest direction comes out as [110]. Spins along c cost 0.046 meV per magnetic atom more, and along [1 −1 0], the hardest, 0.088. The barrier between the first two is K = 0.150 MJ/m³, to within about 0.118 from the k-points and how they are summed. K is too near its error, so which direction is easier isn't settled. The order has less symmetry than the crystal, and this is for the domain whose spins are reversed by the shortest step along [1 −1 1] and kept by that along [111].", "In meV per magnetic atom, the energy along c less that along [110] is made of +0.059 from spin–orbit coupling in second variation with smearing, −0.014 from removing the smearing and +0.001 from the dipolar fields between the atoms (without a sample's shape). Half the change in each element's spin–orbit energy is V +0.057, Ni −0.047, Pt +0.056. That splits what two elements cause together equally between them, and would add up to the first part if second order were exact.", "Orbital moments are means over a site's atoms, projected on orthogonalised (Löwdin) atomic orbitals, in second variation, and positive where parallel to the atom's spin.", "The dipolar part is summed over the spin density of the run without spin–orbit coupling. It leaves out each atom's field on itself, taking an atom to be all the points that lie nearest to it.", "In its projected form, r²SCAN sees the spin density only along the direction that is being tested, so a tilt of the spins away from that direction has no exchange field.", "The finest k-mesh has 3,072 points. The directions' energies are summed on it by tetrahedra, which have no smearing but converge more slowly with the k-mesh. The density, the spin and orbital moments and the elements' shares have a Gaussian smearing of 0.1 eV. The PAW data and the cutoff, of 627 eV, are the defaults of the DFT code.", "The remaining notes are on the crystal's structure and ground state.", "Only some starts reach its moments, and DFT often gives such a metal moments that the real one lacks, so this one's may not be real."]}, "run_times": {"this_property": ["r²SCAN single point (8 atoms, 384 k-points, spin-polarised): 96 s on 4 vCPUs (Intel Xeon).", "NumPy and SciPy, dipolar sum over the spin density: 7 s on 4 vCPUs (Intel Xeon).", "r²SCAN single point with force-theorem magnetic anisotropy, continued from the converged state (8 atoms, 384 k-points, 3,072-point k-mesh for the non-self-consistent bands, spin-polarised): 13 min on 4 vCPUs (Intel Xeon).", "Together these used 61 vCPU-minutes."]}}